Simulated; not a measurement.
{"formula": "Na3SmBr6", "space_group": "R-3", "property": "point defect", "of": {"defect": "Na vacancy", "site": ["Na", "6c", 0, 0, 0.3116]}, "method": {"name": "r²SCAN+rVV10 supercell at one k-point, searched from several starting structures in PBEsol, corrected for its size, and set against HSE06's band edges", "program": "VASP 6.6.1, with our DFT code for the band edges and the permittivity, and pydefect 0.10.1 for the correction"}, "notes": ["Charges from +3 to −1 were calculated, in a supercell of 50 atoms whose images lie 10.8 Å apart. There, at one mean-value k-point, away from Γ, VASP relaxed 16 defect structures with PBEsol, and then, with r²SCAN+rVV10, the best at each charge that the defect held. A relaxation stops, often at its first step in the second functional, once it is predicted to gain under 4 meV more in the first or 8 meV in the second, and that gain is counted. One that runs out of steps may have up to 50 meV left. The size correction (after Kumagai and Oba) uses a static permittivity of 5.7 to 7.9 by axis. Of two sites it is on the one that is lowest at a charge of −1, by 0.07 eV in PBEsol. Its other charges were started only there, and on another site its levels may differ.", "Only the nearest neighbours are listed, so longer bonds may be left out.", "The remaining notes are on the crystal's structure and ground state.", "Sm is calculated as trivalent, with its 4f electrons held in the core, so their moment and levels are left out. Its PAW file is pslibrary's, regenerated with an added f projector that was set by agreement with VASP.", "Sm's empty 4f level may really lie below the conduction band, and narrow the gap.", "The gap in r²SCAN+rVV10 is usually too narrow, unless a real 4f level lies inside it."], "caution": "Some of these results are doubtful; see the notes after them.", "structure": {"cell": {"a": 7.297, "c": 20.157}, "sites": [["Na", "3a", 0, 0, 0], ["Na", "6c", 0, 0, 0.3116], ["Sm", "3b", 0, 0, 0.5], ["Br", "18f", 0.0137, 0.3646, 0.252]], "relaxed_in": "r²SCAN+rVV10", "starting_structure": "a calculated one from the Open Quantum Materials Database"}, "values": {"stable_charges": null, "transition_levels": null, "formation_energy_with_fermi_level_at_valence_band_top_eV": null, "formation_energy_with_fermi_level_in_mid_gap_eV": null}, "ground_state": {"method": "r²SCAN+rVV10", "program": "our DFT code", "energy_above_hull_meV_per_atom": 38, "magnetic_order_without_4f_moments": "none"}, "notes_on_the_results": {"notes": ["The band edges are HSE06's, by our DFT code, 5.6 eV apart. Aligned by the mean electrostatic potential, HSE06's valence-band top lies 0.45 eV below r²SCAN+rVV10's, and its conduction-band bottom 0.29 eV above r²SCAN+rVV10's, whose gap is 4.85 eV with the supercell's settings. The 4f electrons of Sm are held in the core, so any band edge, level or trapping that they would bring is left out. Unless it is said below, a deep level stays put while those edges move, so its depth changes by that edge's shift.", "The defect's levels aren't settled, since at a charge of +3 the whole cell rearranged. Started from the same rearrangement, the perfect supercell gains nothing that matters in PBEsol, so the rearrangement is the defect's own, and reaches too far for this cell.", "The study goes on without counting those runs of the defect, so none of the numbers below is settled. That leaves no calculated state at a charge of +3, though one there may be stable. It may lie far lower, so any formation energy below may be far too high, and any charge beyond those that were calculated is a guess. As the Fermi level rises through the gap, the defect's charge goes from +2 to 0, then −1. (+2/0) isn't settled: it comes out 0.08 eV above the valence-band top and 5.51 eV below the conduction-band bottom, but would move towards the trapped hole's level by as much as that one is too deep, divided by its change of charge. The crossing (+2/−1) doesn't depend on that, and lies 0.57 eV above the valence-band top. (0/−1) lies 1.55 eV above the valence-band top and 4.04 eV below the conduction-band bottom: its hole traps itself on a pair of Br that were 4.27 Å apart. That comes from the closed shell's own orbital, counted from the band edge, which avoids the self-interaction that spreads such a carrier. This level moves with that edge, so HSE06's shift is no part of its depth. A missing state could only deepen the acceptor level.", "At a charge of −1, its 6 nearest Br (at first 2.88 to 3.08 Å away) move by up to 0.2 Å outwards. At a charge of +2, with one unpaired electron and 86% of the atoms' spin on three Br, one Br atom nearby moves 2.7 Å, into the empty site, and then has 2 Br at 2.49 to 2.66 Å. At a charge of 0 the defect has the trapped hole. It is shared by two Br, which close from 4.27 to 3.03 Å and hold 49% and 45% of its orbital.", "Formation energy, not settled: 0.32 eV with the Fermi level in mid-gap (1.41 eV at the valence-band top and −2.47 eV at the conduction-band bottom), under the conditions of growth that favour the defect most, with a chemical potential, counted from the element at 0 K, of −2.52 eV for Na, in equilibrium with Br₂ gas at 1000 K and 1 bar and solid NaBr from the Materials Project. Under the conditions that favour it least, it costs 1.60 eV more. Where the energy is below zero, the defect would form until it had moved the Fermi level. The competing phases have Sm only as trivalent, so a real phase with another valence could raise the defect's least cost. These energies put the crystal 38 meV per atom above its competing phases of other formulas, so it is taken as level with them, which narrows the chemical potentials' range or fixes them.", "At a charge of 0 the defect can capture an electron from the conduction-band bottom, which frees 4.04 eV. Its luminescence isn't settled, since its levels aren't, so these numbers are only for information. The atoms then move, by 9.8 amu^½ Å in mass-weighted distance, and give 1.40 eV to phonons, so the emission peaks at 2.64 eV. Of that relaxation, 0.31 eV is the correction for the cell's size, mostly for the ions' polarisation beyond it. The motion and its forces are only those within the cell. By the forces that set off that motion, the phonons' mean energy is 17 meV, and so the Huang–Rhys factor is 81. That makes the band 0.37 eV wide at half its height in the cold, and 0.65 eV at 300 K. The two states' parabolas cross 1.2 eV up, which is the classical barrier to capture without light. Any error in HSE06's gap passes into these energies.", "At a charge of +3 at least one starting structure didn't settle, or rearranged the whole cell, and is left out.", "These further numbers aren't settled. A state at a charge of +3 isn't counted, since the whole cell rearranged. If it is counted, then by r²SCAN+rVV10's own states, at +3, +2, +1, 0 and −1, without the trapped one, the uncounted state at a charge of +3 misses being stable by 0.28 eV.", "The remaining notes are on the crystal's structure and ground state.", "Another structure of this formula, one built by analogy with a form of Na₃GdBr₆, in space group R3, lies 13 meV per atom below the crystal."], "on_the_method": {"known_error": "This sort of defect wasn't checked systematically, but donors' levels deeper than 0.1 eV were 0.4 eV from measured ones on average, and anion vacancies' 0.6 eV; formation energies were 0.5 eV off for Schottky and Frenkel pairs, nearly all in halides, and a like calculation of neutral oxygen vacancies was 0.8 eV off."}}, "run_times": {"this_property": ["Our DFT code, r²SCAN single point, 2 runs (10 atoms): 8 s (50 k-points) and 13 s (5×5×5 k-mesh) on 4 vCPUs (Intel Xeon).", "Our DFT code, r²SCAN single point with band energies, 4 runs (10 atoms): from 11 s (50 k-points, bands at 19 k-points) to 15 s (50 k-points, bands at 47 k-points) on 4 vCPUs (Intel Xeon), summing to 52 s.", "Our DFT code, HSE06 single point with band energies (10 atoms, 16 k-points, bands at 4 k-points): 45 s on 16 vCPUs (Intel Xeon).", "Our DFT code, r²SCAN DFPT Γ-point phonons, permittivity and Born charges with their ground state (10 atoms, 50 k-points, 72-point k-mesh for the field's response in a reduced basis, 256-point k-mesh for the sum of the electric susceptibility): 3.4 min on 16 vCPUs (Intel Xeon).", "pydefect, finite-size charge corrections, 26 runs: 2 to 3 s each on 4 vCPUs (AMD EPYC), summing to 58 s.", "Its runs, timed or not, include those on the perfect crystal, and any on an element, but not those behind its hull of competing phases."]}}